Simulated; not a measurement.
{"formula": "Hf2Ni3Rh3", "space_group": "Pmmm", "property": "electric field gradients and quadrupole couplings", "method": {"name": "r²SCAN", "program": "our DFT code", "known_error": "In our tests on 74 crystals, none a known magnet or with a U, 83 quadrupole couplings lay typically 10% from the measured ones, but small ones can be far off, and in four salts with nearly degenerate d orbitals Fe's Mössbauer splittings were mostly 1.6 to 3 times too large."}, "notes": ["The gradients are for atoms at rest. Vzz is the tensor's principal value of largest size. A coupling is the size of eQVzz/h, for the isotope's tabulated quadrupole moment Q (Stone, IAEA, INDC(NDS)-0833, 2021). A site's number counts its element's sites in the structure's order.", "Spin–orbit coupling is left out, which can move the gradients at and beside Hf. In our tests it moved some heavy elements' by next to nothing, and Bi's in Bi₂Se₃ by over half.", "The gradients are those of the magnetic state, whose order, uneven filling of the orbitals or slight distortion can give a site a gradient or an asymmetry that the structure's symmetry forbids. Where it makes a site's atoms differ, the largest is given. An NQR line leaves out the hyperfine field of that order, which would split it.", "The remaining notes are on the crystal's structure and ground state.", "r²SCAN can give a metal moments that are too large, or that the real one lacks, and can choose the wrong order."], "caution": "Some of these results are doubtful; see the notes after them.", "values": {"sites": {"Hf": {"Vzz_1e21_V_per_m2": 2.08, "asymmetry": 0.47, "Vzz_axis": "along b", "isotope": "177Hf", "quadrupole_coupling_size_MHz": 170, "highest_NQR_line_MHz": 35.5}, "Ni1": {"Vzz_1e21_V_per_m2": 1.67, "asymmetry": 0.4, "isotope": "61Ni", "quadrupole_coupling_size_MHz": 6.53, "highest_NQR_line_MHz": 3.35}, "Ni2": {"Vzz_1e21_V_per_m2": 1.09, "asymmetry": 0.64, "isotope": "61Ni", "quadrupole_coupling_size_MHz": 4.27, "highest_NQR_line_MHz": 2.28}, "Rh1": {"Vzz_1e21_V_per_m2": -7.2, "asymmetry": 0.15}, "Rh2": {"Vzz_1e21_V_per_m2": -6.85, "asymmetry": 0.36}, "Rh3": {"Vzz_1e21_V_per_m2": -6.03, "asymmetry": 0.5}}}, "structure": {"cell": {"a": 3.839, "b": 3.883, "c": 7.484}, "sites": [["Hf", "2q", 0, 0, 0.2489], ["Ni", "1e", 0, 0.5, 0], ["Ni", "2t", 0.5, 0.5, 0.2446], ["Rh", "1b", 0.5, 0, 0], ["Rh", "1d", 0.5, 0, 0.5], ["Rh", "1g", 0, 0.5, 0.5]], "relaxed_in": "r²SCAN", "starting_structure": "a calculated one, made by putting other elements into a structure from the Materials Project or the Crystallography Open Database and relaxing it with the learned potential PET-OMat"}, "ground_state": {"method": "r²SCAN", "program": "our DFT code", "energy_above_hull_meV_per_atom": 0, "magnetic_order": "ferromagnetic"}, "notes_on_the_results": {"notes": ["The gradient at Ni1 and Ni2 is less sure than the known error says. In our repeats of gradients over 0.3 × 10²¹ V/m² that passed our other checks, our DFT code's and VASP's sizes differed by over a quarter at 17 of 48 sites of Ni and 12 of 44 of Ir, against 4% of all others.", "At Ni1, Ni2, Rh1, Rh2 and Rh3, a coarser mesh of k-points may change the gradient by up to a quarter, or by 0.04 × 10²¹ V/m² where it is small."]}, "run_times": {"this_property": ["Our DFT code, r²SCAN single point with electric field gradients, 2 runs (8 atoms, spin-polarised): 69 s (1,690 k-points) and 2.5 min (3,600 k-points) on 16 vCPUs (AMD EPYC)."]}}